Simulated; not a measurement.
{"material": "amorphous Si₄₉Al₃₂P₁₉ oxide", "nominal_atomic_percent": {"Al": 10.9, "O": 65.93, "P": 6.47, "Si": 16.7}, "how_its_cells_were_made": "The learned potential PET-MAD-S 1.6 cooled 6 melts of about 102 atoms (starting temperature 4000 to 4400 K) at 89 to 98 K/ps, with its pressure corrected to DFT's, to 45% of their starting temperature, and then to 300 K in a few ps. VASP, in r²SCAN+rVV10 without spin, then relaxed each glass's atoms and volume at 0 K. Springs kept the hot anions from pairing. So fast a quench leaves more disorder than a real glass has, and the composition may really crystallise or unmix.", "cell": "Number 2 of 6. One cell's values scatter about the glass's.", "atoms_in_the_cell": {"Al": 12, "O": 67, "P": 6, "Si": 17}, "structure": {"method": "A learned potential's quench, last relaxed in r²SCAN+rVV10 by our DFT code.", "cubic_cell_side_angstrom": 11.36, "positions_angstrom": {"Al": [[6.58, 5.89, 6.96], [6.65, 9.16, 1.8], [8.87, 4.88, 3.24], [1.26, 10.91, 5.38], [0.42, 0.96, 0.04], [7.56, 1.07, 10.63], [1.63, 9.47, 3.17], [9.58, 2.43, 1.38], [9.38, 5.46, 0.42], [5.38, 0.88, 3.07], [1.77, 7.81, 6.0], [5.06, 8.46, 10.1]], "O": [[5.95, 1.68, 10.85], [11.22, 0.86, 5.5], [5.59, 10.59, 2.26], [3.73, 2.46, 0.6], [5.57, 4.21, 0.24], [0.23, 8.7, 2.56], [0.89, 9.58, 9.43], [8.11, 1.75, 9.11], [1.76, 9.22, 4.93], [5.08, 6.02, 4.28], [10.04, 6.84, 1.21], [7.04, 5.93, 8.61], [3.66, 0.9, 2.81], [0.28, 7.01, 5.87], [8.45, 1.4, 0.7], [5.2, 9.04, 0.47], [1.13, 11.2, 3.56], [1.07, 4.16, 0.57], [2.72, 4.48, 2.55], [9.35, 4.16, 1.65], [10.36, 4.91, 10.45], [2.81, 1.92, 8.04], [10.29, 4.76, 6.21], [2.95, 10.66, 8.4], [1.03, 3.52, 9.37], [10.01, 6.03, 3.91], [7.59, 10.73, 10.23], [8.13, 9.23, 0.95], [9.6, 0.25, 7.46], [1.5, 1.03, 10.1], [1.32, 6.51, 1.73], [0.92, 4.91, 4.48], [10.68, 1.64, 2.52], [3.09, 6.71, 5.57], [7.27, 0.68, 6.7], [4.9, 5.32, 6.66], [2.73, 0.3, 5.9], [3.39, 4.26, 5.0], [1.52, 1.23, 1.45], [3.11, 9.31, 2.29], [8.89, 3.51, 4.3], [7.63, 4.89, 6.1], [3.25, 8.73, 9.92], [4.92, 0.69, 7.22], [0.48, 10.55, 7.03], [2.18, 8.38, 7.65], [7.8, 5.82, 11.21], [7.83, 9.33, 7.7], [10.79, 2.4, 11.25], [3.56, 11.16, 0.47], [0.49, 8.23, 0.02], [5.36, 6.63, 10.49], [6.38, 7.6, 6.49], [7.32, 5.56, 2.95], [5.09, 6.34, 1.75], [11.2, 10.68, 0.08], [9.82, 9.1, 10.16], [5.88, 9.98, 6.2], [5.9, 2.22, 2.11], [6.4, 8.07, 3.08], [0.21, 1.61, 7.88], [7.23, 8.16, 10.14], [5.73, 0.65, 4.78], [3.23, 5.55, 0.15], [5.39, 8.87, 8.41], [8.93, 2.66, 6.8], [1.6, 2.48, 3.83]], "P": [[11.25, 9.4, 10.63], [6.5, 8.88, 7.31], [5.96, 0.17, 6.19], [11.02, 0.49, 6.96], [4.11, 5.61, 5.4], [2.37, 9.3, 8.82]], "Si": [[4.82, 5.61, 0.36], [2.11, 4.02, 3.97], [4.23, 10.01, 1.4], [1.44, 2.05, 8.87], [2.09, 5.19, 1.24], [0.07, 7.51, 1.52], [0.11, 3.82, 10.68], [8.91, 3.96, 5.85], [11.01, 5.74, 5.13], [8.43, 1.42, 7.63], [3.17, 1.15, 1.31], [3.3, 0.55, 7.34], [6.07, 6.5, 3.04], [7.03, 6.52, 10.05], [5.39, 2.63, 0.62], [0.79, 1.35, 3.01], [8.21, 9.37, 10.71]]}}, "density": {"method": "The volume that VASP's r²SCAN+rVV10 gave after the learned potential's quench.", "known_error": "It was 4% from the measured density (root mean square) in 45 oxide glasses and dense films.", "g_per_cm3": 2.33}, "thermal_conductivity": {"method": "Calculated by the harmonic theory of Allen and Feldman, in r²SCAN+rVV10 without spin, by our plane-wave PAW DFT code. That relaxed the cell's atoms again at its volume, to 0.003 eV/Å, and found its force constants by perturbation theory, at 500 eV and Γ. They were interpolated to 4×4×4 wavevectors, with the long-ranged forces of the Born charges. A mode's diffusivity sums its couplings to the others by the heat flux, and we gave that sum's delta function a Gaussian's standard deviation of 1.5 meV, which is four spacings of the lower half of the modes. The modes have Bose–Einstein statistics, and the structure is frozen at every temperature. Anharmonicity, the long free paths of sound waves, any electrons' heat and a film's interfaces are left out.", "known_error": "It usually reads low, and it failed its check on films. For about 55 bulk oxide glasses at room temperature, it gave a median 0.8 of the measured value, and 0.65 to 1.1 for eight in ten. About a quarter of those were measured as diffusivities, which we multiplied by our own heat capacities. For 19 oxide and nitride films the median was 0.8 too, but that range was 0.5 to 1.6, and it predicted the changes between one laboratory's films no better than assuming none. In–Zn and In–Ga–Zn oxides read 0.45 to 0.75, and no oxide of Hf or Zr could be checked. Other temperatures are nearly unchecked, and the cold values can be much lower still, as Si₃N₄'s was at 100 K.", "at_300_k_w_per_m_k": 0.865, "along_x_y_and_z_at_300_k_w_per_m_k": [0.932, 0.864, 0.8], "by_temperature_w_per_m_k": {"100 K": 0.431, "150 K": 0.597, "200 K": 0.715, "250 K": 0.801, "300 K": 0.865, "400 K": 0.954, "500 K": 1.01, "600 K": 1.05}}, "dielectric_response": {"method": "Perturbation theory in r²SCAN+rVV10 by our DFT code, on a shifted 2×2×2 mesh, with the ions' part from the harmonic modes at Γ. One soft mode can dominate that part in a cell.", "known_error": "These weren't themselves checked against measurements. In 356 oxide cells both constants were a median 2% above those of a method in VASP, whose static constant erred by about 25% against measured oxides. That one was 1.6 to 1.8 times too high for five of nine films with much La or Zr, and only 0.4 to 0.6 of the four highest measured constants, those of Nb₂O₅, SrTa₂O₆, LaLuO₃ and a bismuth borate.", "electronic_dielectric_constant": 2.22, "static_dielectric_constant": 4.36, "mean_born_charges_e": {"Al": 2.68, "O": -1.6, "P": 3.62, "Si": 3.15}}, "run_times": ["r²SCAN+rVV10 relaxation, perturbation theory with a field and Allen–Feldman sums in our DFT code (102 atoms): 514 s on 16 vCPUs (AMD EPYC)."]}